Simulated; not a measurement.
{"formula": "Ba5PtSe4", "space_group": "I4/mmm", "property": "Bader charges", "method": {"name": "r²SCAN+rVV10, with Bader's analysis of the density", "program": "our DFT code", "known_error": "In our tests on over 100 crystals, our DFT code's and VASP's mean charges of an element differed by 0.01 e in the median, and by about 0.3 e at most, in perchlorates, where our DFT code's match a calculation with all the electrons."}, "notes": ["Sites are numbered by element in the order of the structure's list, and are given only where an element's atoms differ by 0.05 e or more.", "A Bader charge is not an oxidation state: in a salt it's usually smaller, and in an alloy it also counts how the atoms share the space.", "Our own script averages the atoms' charges, and gives any maximum of the density on a bond between two like atoms of a non-metal or metalloid to those atoms.", "The values leave out spin–orbit coupling.", "The remaining notes are on the crystal's structure and ground state.", "The gap in r²SCAN+rVV10 is typically 20 to 30% too narrow, by our tests.", "With spin–orbit coupling a gap in r²SCAN+rVV10 is usually too narrow, so it needn't be nearer the real one than the gap without."], "structure": {"cell": {"a": 4.64, "c": 32.767}, "sites": [["Ba", "2a", 0, 0, 0], ["Ba", "4e", 0, 0, 0.1997], ["Ba", "4e", 0, 0, 0.4022], ["Pt", "2b", 0, 0, 0.5], ["Se", "4e", 0, 0, 0.0994], ["Se", "4e", 0, 0, 0.3009]], "relaxed_in": "r²SCAN+rVV10", "starting_structure": "a calculated one from the Alexandria database"}, "values": {"mean_charges_e": {"Ba": 1.41, "Pt": -1.34, "Se": -1.43}, "charges_of_unlike_sites_e": {"Ba1": 1.36, "Ba2": 1.44, "Ba3": 1.41}, "mean_basin_volumes_Å3": {"Ba": 28.1, "Pt": 42.0, "Se": 42.6}}, "ground_state": {"method": "r²SCAN+rVV10", "program": "our DFT code", "energy_above_hull_meV_per_atom": 42, "magnetic_order": "none"}, "run_times": {"this_property": ["Our DFT code, r²SCAN+rVV10 single point with Bader charges (10 atoms, 128 k-points): 33 s on 4 vCPUs (AMD EPYC)."]}}